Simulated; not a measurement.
{"formula": "(ClO2)NbF6", "space_group": "Pmmn", "property": "refractive index and optical absorption", "method": {"name": "r²SCAN+rVV10 by independent particles, moved to HSE06's gap, without excitons, local fields, phonons or spin–orbit coupling", "program": "dft", "known_error": "In our tests on three crystals of molecules or rare-gas atoms the refractive index was 6 to 9% too high, partly because their relaxed cells are denser than the measured ones."}, "notes": ["The onsets rest on HSE06's gap, which is too narrow in such crystals, and leave out excitons, which lower a real edge and so take back much of that error, or reverse it. In our two tests, that gap lay 0.3 and 0.4 eV above the measured edge of absorption.", "Coordinates of k are in the reciprocal axes of the conventional cell.", "The remaining notes are on the crystal's structure and ground state.", "In a wide-gap oxide of Ti, V, Nb, Ta, Mo or W, the gap in r²SCAN+rVV10 is typically 0 to 15% below the measured edge of absorption, by our tests."], "structure": {"origin_choice": 2, "cell": {"a": 7.01, "b": 7.129, "c": 5.702}, "sites": [["Nb", "2a", 0.25, 0.25, 0.009], ["Cl", "2b", 0.25, 0.75, 0.372], ["O", "4e", 0.25, 0.5806, 0.5008], ["F", "4e", 0.25, -0.0157, 0.0038], ["F", "4f", 0.055, 0.25, 0.2327], ["F", "4f", 0.0643, 0.25, 0.7535]], "relaxed_in": "r²SCAN+rVV10", "starting_structure": "a calculated one, made by putting other elements into a structure from the Materials Project or the Crystallography Open Database and relaxing it with the learned potential PET-OMat"}, "values": {"refractive_index_at_long_wavelengths": 1.67, "electronic_permittivity": 2.8, "refractive_index_at_589_nm": 1.71, "refractive_index_at_589_nm_by_polarisation": {"along a": 1.72, "along b": 1.79, "along c": 1.62}, "birefringence_at_long_wavelengths": 0.158, "birefringence_at_589_nm": 0.169, "abbe_number": 27, "onset_of_direct_absorption_at_1_per_μm_eV": 4.43, "onset_above_band_gap_eV": 0.05, "onset_of_direct_absorption_at_10_per_μm_eV": 4.43, "direct_absorption_at_589_nm_per_μm": 0, "efficiency_of_an_ideal_solar_cell_0.5_μm_thick_by_direct_absorption_percent": 0.0}, "ground_state": {"method": "r²SCAN+rVV10", "program": "dft", "energy_above_hull_meV_per_atom": 0, "magnetic_order": "none"}, "notes_on_the_results": {"notes": ["Every transition is moved up by 1.37 eV, which makes the least direct gap 4.43 eV, as in HSE06. The band gap in HSE06 is 4.37 eV, and without phonons nothing is absorbed between the two.", "The transition across r²SCAN+rVV10's least direct gap, at the zone-boundary point k = (0.5, 0.5, 0), is weak: its Kane energy 2|p|²/m is 0.35 eV, as a mean over polarisations (1.1 along a, 0.00 along b and 0.00 along c). Several states lie at each end, and the Kane energy is summed over those at one end. The first transition at that point whose mean Kane energy is 1 eV or more lies 2.15 eV higher. But absorption is strong just above that gap, so the transition across the least direct gap doesn't describe the edge.", "Some polarisation reaches 1 per μm at 4.43 eV, and at 4.63 eV all of them do, a spread of 0.20 eV. By axis, it is first reached at 4.43 eV along a, 4.63 eV along b and 4.47 eV along c.", "Up to 11 eV, the mean ε₂, smoothed by 0.1 eV, has 5 peaks, of which the lowest in energy and the most prominent are 1.7 at 4.5 eV, 2.0 at 5.7 eV, 3.2 at 6.4 eV and 6.9 at 8.2 eV."]}, "run_times": {"this_property": ["HSE06 single point with band energies (20 atoms, 16 k-points, bands at 3 k-points): 17 s on 16 vCPUs (AMD EPYC).", "r²SCAN+rVV10 single point with independent-particle optics (20 atoms, 54 k-points, 145 bands, k·p interpolation between the k-points): 2.1 min on 4 vCPUs (Intel Xeon).", "r²SCAN+rVV10 single point with independent-particle optics (20 atoms, 54 k-points, 1 k-point for the optics, 42 empty bands): 42 s on 4 vCPUs (Intel Xeon).", "Together these used 16 vCPU-minutes."]}}